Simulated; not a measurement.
{"formula": "CdSnSBr2", "space_group": "Cmcm", "property": "effective masses", "method": {"name": "r²SCAN+rVV10 without spin–orbit coupling or phonons, as the bare bands' conductivity masses, averaged over each edge's carriers at 300 K", "program": "The DFT code and BoltzTraP2 26.3.1", "known_error": "In our tests against HSE06 with spin–orbit coupling, r²SCAN's mean masses were 8% off for the electrons of 12 semiconductors and 13% off for the holes of nine, which were mostly too light."}, "notes": ["The layers lie in the ac plane.", "A carrier's mass is the harmonic mean over directions.", "The distance to the next band is the least at one k-point, among the states within 0.1 eV of the edge.", "Spin–orbit coupling on its heavy atoms can change the masses markedly.", "Coordinates of k are in the reciprocal axes of the conventional cell.", "The remaining notes are on the crystal's structure and ground state.", "The gap in r²SCAN+rVV10 is typically 20 to 30% too narrow, by our tests."], "structure": {"cell": {"a": 4.044, "b": 13.857, "c": 9.66}, "sites": [["Cd", "4a", 0, 0, 0], ["Sn", "4c", 0, 0.3075, 0.25], ["S", "4c", 0, 0.9326, 0.25], ["Br", "8f", 0, 0.3612, 0.5533]], "relaxed_in": "r²SCAN+rVV10", "starting_structure": "a calculated one from the Open Quantum Materials Database"}, "values": {"electron_mass_mₑ": 0.67, "electron_masses_by_direction_mₑ": {"along a": 0.34, "along c": 0.8, "along b": 3.4}, "electron_mass_within_layers_mₑ": 0.48, "electron_density_of_states_mass_mₑ": 0.95, "effective_density_of_conduction_states_at_300_K_per_cm3": 2.3e+19, "conduction_bottom_at": "Γ", "distance_to_the_next_conduction_band_eV": 0.3, "hole_mass_mₑ": 1.9, "hole_masses_by_direction_mₑ": {"along c": 1.5, "along a": 1.9, "along b": 2.5}, "hole_mass_within_layers_mₑ": 1.7, "hole_density_of_states_mass_mₑ": 3.1, "effective_density_of_valence_states_at_300_K_per_cm3": 1.4e+20, "valence_top_at": "near k = (0, 1, 0.42)", "distance_to_the_next_valence_band_eV": 0.0}, "ground_state": {"method": "r²SCAN+rVV10", "program": "dft", "energy_above_hull_meV_per_atom": 0, "magnetic_order": "none"}, "run_times": {"this_property": ["r²SCAN+rVV10 single point with band energies, 6 runs (10 atoms, 48 k-points): from 7 s (bands at 52 k-points) to 12 s (bands at 147 k-points) on 16 vCPUs, summing to 56 s.", "r²SCAN+rVV10 single point with band energies (10 atoms, 48 k-points, bands at 1 k-point): 9 s on 4 vCPUs (Intel Xeon).", "BoltzTraP2, band interpolation and Boltzmann transport (10 atoms, 4 bands, 599 irreducible k-points): 31 s on 4 vCPUs (AMD EPYC).", "Together these used 18 vCPU-minutes."]}}